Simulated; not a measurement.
{"material": "amorphous Si₇₆H₂₄ at 2.240 g/cm³", "nominal_atomic_percent": {"H": 24.0, "Si": 76.0}, "how_its_cells_were_made": "Learned potentials (NEPs) cooled 6 melts of about 118 atoms (starting temperature 1800 to 2100 K) at 4.1 to 70 K/ps, at the stated density. Of several coolings of each, the amorphous one of lowest energy was annealed by the learned potential PET-MAD. The amorphous ones were 6 from NEP89. VASP, in r²SCAN+rVV10 without spin, then relaxed each glass's atoms at 0 K. Springs hindered gas molecules from forming while it was hot. The density is an input. So fast a quench leaves far more dangling bonds than a real film has, and the composition may really crystallise or unmix.", "cell": "Number 1 of 6. One cell's values scatter about the glass's.", "atoms_in_the_cell": {"H": 28, "Si": 89}, "structure": {"method": "A learned potential's quench, last relaxed in r²SCAN+rVV10 by our DFT code.", "cubic_cell_side_angstrom": 12.329, "positions_angstrom": {"H": [[6.12, 9.54, 7.77], [12.29, 1.59, 5.51], [11.38, 6.99, 12.03], [11.88, 1.19, 11.03], [7.87, 1.87, 9.74], [1.34, 0.19, 7.11], [10.72, 1.77, 9.78], [5.83, 3.14, 6.51], [3.62, 1.54, 8.3], [1.84, 2.62, 8.63], [7.93, 2.61, 7.28], [8.65, 5.41, 10.51], [9.06, 4.59, 6.8], [10.22, 7.73, 10.61], [3.3, 11.54, 7.3], [7.68, 9.54, 5.98], [5.79, 3.36, 8.67], [2.11, 4.6, 7.35], [10.05, 2.25, 11.49], [9.88, 5.53, 8.89], [11.15, 4.26, 10.47], [11.44, 5.38, 2.95], [0.66, 7.19, 7.95], [0.96, 3.22, 10.54], [4.73, 1.0, 6.38], [8.11, 3.8, 9.13], [9.63, 9.94, 9.89], [7.37, 5.77, 6.38]], "Si": [[9.12, 3.91, 3.87], [7.32, 1.79, 0.64], [2.16, 3.97, 10.99], [6.73, 4.04, 9.62], [5.61, 10.8, 12.11], [6.46, 1.79, 2.86], [3.47, 3.64, 2.22], [0.24, 8.06, 2.73], [9.39, 10.64, 0.07], [8.0, 10.67, 3.63], [0.62, 12.18, 8.38], [1.72, 6.93, 1.31], [6.05, 3.36, 11.76], [10.09, 10.24, 7.24], [0.41, 6.77, 9.37], [0.43, 0.22, 11.72], [2.5, 6.0, 10.0], [8.75, 5.18, 11.97], [4.95, 6.89, 0.81], [0.74, 7.55, 5.01], [6.06, 11.2, 4.74], [10.75, 6.66, 2.61], [7.25, 7.13, 3.91], [3.54, 6.89, 2.76], [9.74, 11.23, 2.24], [5.44, 3.78, 3.45], [1.85, 3.71, 3.93], [0.22, 8.96, 10.37], [11.1, 1.31, 8.41], [4.09, 11.91, 1.12], [6.35, 6.33, 9.35], [6.7, 8.69, 6.69], [10.47, 3.03, 2.2], [11.59, 3.38, 7.39], [10.22, 4.54, 5.88], [1.12, 12.1, 3.08], [3.75, 8.94, 8.83], [11.54, 10.76, 5.51], [1.1, 1.27, 1.34], [9.3, 2.98, 0.22], [8.29, 1.76, 4.3], [6.66, 5.27, 0.66], [0.39, 3.34, 2.13], [11.02, 6.75, 5.96], [9.25, 12.3, 7.9], [10.09, 6.84, 0.44], [5.8, 11.94, 8.91], [5.93, 0.17, 6.65], [4.36, 9.67, 4.89], [3.06, 7.42, 11.78], [2.44, 9.58, 10.74], [11.24, 4.97, 9.16], [9.69, 7.92, 7.51], [10.13, 0.96, 3.18], [7.42, 8.82, 2.39], [4.13, 5.86, 6.24], [3.96, 2.55, 11.21], [9.33, 8.48, 9.7], [3.55, 9.2, 2.76], [7.25, 5.07, 2.95], [1.57, 3.2, 7.29], [3.31, 1.72, 0.91], [7.91, 1.32, 6.54], [3.97, 0.89, 9.6], [7.81, 0.39, 9.7], [11.85, 0.5, 4.6], [5.43, 9.1, 1.38], [8.46, 8.51, 0.33], [2.44, 10.24, 0.99], [0.23, 10.22, 1.86], [2.96, 0.06, 4.57], [7.66, 6.76, 7.46], [2.41, 5.92, 4.63], [4.15, 6.63, 8.5], [1.0, 9.48, 6.34], [10.07, 9.75, 4.06], [12.15, 9.99, 8.3], [4.88, 0.13, 3.23], [9.52, 7.51, 4.34], [2.1, 11.94, 10.19], [2.75, 2.28, 5.52], [4.72, 3.64, 5.67], [3.18, 10.13, 6.82], [5.59, 9.88, 9.96], [7.19, 8.21, 10.58], [1.8, 4.67, 0.86], [7.62, 12.04, 11.91], [11.65, 10.47, 12.01], [5.35, 7.57, 5.19]]}}, "density": {"method": "It's an input.", "g_per_cm3": 2.24}, "pressure": {"method": "The static pressure at that density, in r²SCAN+rVV10 by our DFT code.", "known_error": "It was within 1.5 GPa of VASP's in 19 films. It depends on the quench, and isn't a prediction of a deposited film's stress.", "gpa": 4.0}, "thermal_conductivity": {"method": "Calculated by the harmonic theory of Allen and Feldman, in r²SCAN+rVV10 without spin, by our plane-wave PAW DFT code. That relaxed the cell's atoms again at its volume, to 0.003 eV/Å, and found its force constants by perturbation theory, at 500 eV and the k-point (¼, ¼, ¼). They were interpolated to 4×4×4 wavevectors. The long-ranged forces of the Born charges are left out in this cell, where the filled and empty levels at that k-point, which may be a defect's, lie within 0.5 eV, and the levels there are smeared by 0.05 eV. A mode's diffusivity sums its couplings to the others by the heat flux, and we gave that sum's delta function a Gaussian's standard deviation of 1.2 meV, which is four spacings of the lower half of the modes. The modes have Bose–Einstein statistics, and the structure is frozen at every temperature. Anharmonicity, the long free paths of sound waves, any electrons' heat and a film's interfaces are left out.", "known_error": "It failed its check, and can read far too low. For 17 films of silicon nitride, silicon and carbon at room temperature, it gave a median 0.7 of the measured value, and 0.4 to 1.0 for eight in ten. It told them apart no better than one constant does. Hydrogenated silicon came out at a third of the measured value, and a bulk diamond-like carbon at under a tenth. Three carbon films read 0.8 to 1.5 at room temperature, and 0.4 to 0.9 at 100 K.", "at_300_k_w_per_m_k": 0.573, "along_x_y_and_z_at_300_k_w_per_m_k": [0.561, 0.586, 0.572], "by_temperature_w_per_m_k": {"100 K": 0.355, "150 K": 0.453, "200 K": 0.512, "250 K": 0.549, "300 K": 0.573, "400 K": 0.6, "500 K": 0.614, "600 K": 0.622}}, "run_times": ["r²SCAN+rVV10 relaxation, perturbation theory and Allen–Feldman sums in our DFT code (117 atoms): 1,426 s on 16 vCPUs (AMD EPYC)."]}